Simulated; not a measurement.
{"series": "Exchange of hydroxide, oxide or water for CH₂O₂, to give M(IV) with 1 × formate, at a net charge of 0", "what_changes": "the element M", "about": "These values are gathered from the members' own records, and the series may have further members that aren't given here. A pair of members is compared in the methods that have both. The methods disagree on it if two put it in opposite orders, each by more than any stated margin, and it's otherwise too close to tell if one is within that margin. Signs are counted likewise. A percentage is null where the mean size is within the margin. Agreement between methods doesn't show that they're right.", "quantities": [{"quantity": "log₁₀ K of exchange, with 12 outer waters", "methods_and_checks": ["Single points in def2-TZVPD and SMD water, with any CCSD(T) in a local approximation (DLPNO) and near its basis limit, on B3LYP-D4's structures and vibrations of the lowest forms that a learned potential proposed, at 25 °C. Any CCSD(T) has ωB97M-V's outer waters. All methods share their arrangements, which scatter by about 6 kJ/mol a solute, so small differences between members may be chance. We found too few measured constants of this sort to check it. As a rough guide, this is the check of our binding constants. Against 553 binding constants that were measured, or follow from measured constants, ωB97M-V's values with 12 outer waters were 2.5 powers of ten off on average (50% of their mean size), with a mean error of +1.8."], "members": [{"member": "Ti", "note": "[Ti(OH)₄(H₂O)₂] + CH₂O₂ ⇌ [Ti(CHO₂)(OH)₃(H₂O)₂] + H₂O.", "ωB97M-V": 7.2, "PBE0-D3(BJ)": 6.9, "r²SCAN-D4": 7.0}, {"member": "Zr", "note": "[Zr(OH)₄(H₂O)₂] + CH₂O₂ ⇌ [Zr(CHO₂)(OH)₃(H₂O)₂] + H₂O.", "ωB97M-V": 4.9, "PBE0-D3(BJ)": 5.3, "r²SCAN-D4": 4.3, "CCSD(T)": 4.7}, {"member": "Hf", "note": "[Hf(OH)₄(H₂O)₂] + CH₂O₂ ⇌ [Hf(CHO₂)(OH)₃(H₂O)₂] + H₂O.", "ωB97M-V": 5.3, "PBE0-D3(BJ)": 5.7, "r²SCAN-D4": 4.9, "CCSD(T)": 4.9}], "agreement": {"margin": 0.5, "all methods": {"on_each_member's_sign": {"agree": 3, "disagree": 0}, "on_each_pair's_order": {"agree": 2, "disagree": 0, "too_close_to_tell": 1}}, "PBE0-D3(BJ) against ωB97M-V": {"on_each_member's_sign": {"agree": 3, "disagree": 0}, "on_each_pair's_order": {"agree": 2, "disagree": 0, "too_close_to_tell": 1}, "mean_difference": 0.167, "mean_absolute_difference_as_percent_of_the_mean_size": 6.3, "mean_absolute_difference_in_changes_between_members_as_percent_of_their_mean_size": 30.4}, "r²SCAN-D4 against ωB97M-V": {"on_each_member's_sign": {"agree": 3, "disagree": 0}, "on_each_pair's_order": {"agree": 2, "disagree": 0, "too_close_to_tell": 1}, "mean_difference": -0.4, "mean_absolute_difference_as_percent_of_the_mean_size": 6.9, "mean_absolute_difference_in_changes_between_members_as_percent_of_their_mean_size": 17.4}, "CCSD(T) against ωB97M-V": {"on_each_member's_sign": {"agree": 2, "disagree": 0}, "on_each_pair's_order": {"agree": 0, "disagree": 0, "too_close_to_tell": 1}, "mean_difference": -0.3, "mean_absolute_difference_as_percent_of_the_mean_size": 5.9, "mean_absolute_difference_in_changes_between_members_as_percent_of_their_mean_size": null}}}, {"quantity": "log₁₀ K of exchange, with no outer waters", "methods_and_checks": ["Single points in def2-TZVPD and SMD water, with any CCSD(T) in a local approximation (DLPNO) and near its basis limit, on B3LYP-D4's structures and vibrations of the lowest forms that a learned potential proposed, at 25 °C. Each species' form was chosen by ωB97M-V, allowing for outer waters, and so needn't be its lowest without them, or in another method. We found too few measured constants of this sort to check it. As a rough guide, this is the check of our binding constants. Against 553 binding constants that were measured, or follow from measured constants, ωB97M-V's values with no outer waters were 9.3 powers of ten off on average (185% of their mean size), with a mean error of +9.3."], "members": [{"member": "Ti", "note": "[Ti(OH)₄(H₂O)₂] + CH₂O₂ ⇌ [Ti(CHO₂)(OH)₃(H₂O)₂] + H₂O.", "ωB97M-V": 5.1, "PBE0-D3(BJ)": 5.7, "r²SCAN-D4": 5.7, "LC-ωPBE-D3(BJ)": 5.5}, {"member": "Zr", "note": "[Zr(OH)₄(H₂O)₂] + CH₂O₂ ⇌ [Zr(CHO₂)(OH)₃(H₂O)₂] + H₂O.", "ωB97M-V": 5.9, "PBE0-D3(BJ)": 6.6, "r²SCAN-D4": 6.5, "LC-ωPBE-D3(BJ)": 6.3, "CCSD(T)": 5.7}, {"member": "Hf", "note": "[Hf(OH)₄(H₂O)₂] + CH₂O₂ ⇌ [Hf(CHO₂)(OH)₃(H₂O)₂] + H₂O.", "ωB97M-V": 6.2, "PBE0-D3(BJ)": 6.8, "r²SCAN-D4": 6.6, "LC-ωPBE-D3(BJ)": 6.5, "CCSD(T)": 5.8}], "agreement": {"margin": 0.5, "all methods": {"on_each_member's_sign": {"agree": 3, "disagree": 0}, "on_each_pair's_order": {"agree": 2, "disagree": 0, "too_close_to_tell": 1}}, "PBE0-D3(BJ) against ωB97M-V": {"on_each_member's_sign": {"agree": 3, "disagree": 0}, "on_each_pair's_order": {"agree": 2, "disagree": 0, "too_close_to_tell": 1}, "mean_difference": 0.633, "mean_absolute_difference_as_percent_of_the_mean_size": 11.0, "mean_absolute_difference_in_changes_between_members_as_percent_of_their_mean_size": 9.1}, "r²SCAN-D4 against ωB97M-V": {"on_each_member's_sign": {"agree": 3, "disagree": 0}, "on_each_pair's_order": {"agree": 2, "disagree": 0, "too_close_to_tell": 1}, "mean_difference": 0.533, "mean_absolute_difference_as_percent_of_the_mean_size": 9.3, "mean_absolute_difference_in_changes_between_members_as_percent_of_their_mean_size": 18.2}, "LC-ωPBE-D3(BJ) against ωB97M-V": {"on_each_member's_sign": {"agree": 3, "disagree": 0}, "on_each_pair's_order": {"agree": 2, "disagree": 0, "too_close_to_tell": 1}, "mean_difference": 0.367, "mean_absolute_difference_as_percent_of_the_mean_size": 6.4, "mean_absolute_difference_in_changes_between_members_as_percent_of_their_mean_size": 9.1}, "CCSD(T) against ωB97M-V": {"on_each_member's_sign": {"agree": 2, "disagree": 0}, "on_each_pair's_order": {"agree": 0, "disagree": 0, "too_close_to_tell": 1}, "mean_difference": -0.3, "mean_absolute_difference_as_percent_of_the_mean_size": 5.0, "mean_absolute_difference_in_changes_between_members_as_percent_of_their_mean_size": null}}}, {"quantity": "the product's shortest bond from the centre to that ligand, in Å", "methods_and_checks": ["B3LYP-D4 in C-PCM water, with no outer waters. Each species' form was chosen by ωB97M-V, allowing for outer waters, and so needn't be its lowest without them, or in another method."], "members": [{"member": "Ti", "note": "In [Ti(CHO₂)(OH)₃(H₂O)₂].", "B3LYP-D4": 2.057}, {"member": "Zr", "note": "In [Zr(CHO₂)(OH)₃(H₂O)₂].", "B3LYP-D4": 2.191}, {"member": "Hf", "note": "In [Hf(CHO₂)(OH)₃(H₂O)₂].", "B3LYP-D4": 2.182}]}]}